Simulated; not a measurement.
{"formula": "CdSO4·H2O", "space_group": "P2_1/c", "property": "point defect", "of": {"defect": "N on O's site", "site": ["O", "4e", 0.2771, 0.098, 0.235]}, "method": {"name": "HSE06 supercell at one k-point, with the atoms held where r²SCAN left them after a search in PBEsol, and corrected for its size", "program": "VASP 6.6.1, with our DFT code for the band gap and the permittivities, and pydefect 0.10.1 for the correction"}, "notes": ["Only the nearest neighbours are listed, so longer bonds may be left out.", "The remaining notes are on the crystal's structure and ground state.", "The gap in r²SCAN is typically 20 to 30% too narrow, by our tests."], "caution": "Some of these results are doubtful; see the notes after them.", "structure": {"cell": {"a": 7.646, "b": 7.438, "c": 8.168, "beta": 122.5}, "sites": [["Cd", "4e", 0.2162, 0.2389, 0.4547], ["H", "4e", 0.2071, 0.5199, 0.6908], ["H", "4e", 0.4267, 0.0696, 0.3003], ["S", "4e", 0.2562, 0.6185, 0.2425], ["O", "4e", 0.1135, 0.7356, 0.6148], ["O", "4e", 0.1328, -0.0001, 0.7885], ["O", "4e", 0.2771, 0.098, 0.235], ["O", "4e", 0.3302, 0.5142, 0.1349], ["O", "4e", 0.4351, 0.6979, 0.4161]], "relaxed_in": "r²SCAN", "starting_structure": "a calculated one from the Materials Project"}, "values": {"host_band_gap_eV": 5.62, "stable_charges": [1, -1], "further_charges_may_be_stable": true, "transition_levels": [{"charges": "+1/-1", "above_valence_band_eV": 2.1, "below_conduction_band_eV": 3.53}]}, "ground_state": {"method": "r²SCAN", "program": "our DFT code", "energy_above_hull_meV_per_atom": 0, "magnetic_order": "none"}, "notes_on_the_results": {"notes": ["Charges from +1 to −1 were calculated, in a supercell of 108 atoms whose images lie 10.6 Å apart. There, at one mean-value k-point, away from Γ, VASP relaxed twelve defect structures with PBEsol, and then, with r²SCAN, the best at each charge that the defect held. A relaxation stops, often at its first step in the second functional, once it is predicted to gain under 4 meV more in the first or 8 meV in the second, and that gain is counted. One that runs out of steps may have up to 50 meV left. The size correction (after Kumagai and Oba) uses a static permittivity of 6.5 to 7.8 by axis. Of three sites it is on the one that is lowest at a charge of −1, by 0.37 and 0.63 eV in PBEsol. Its other charges were started only there, and on another site its levels may differ. Of the five sites that O has, only three were calculated.", "VASP then ran HSE06 on three of the defect's structures and on the perfect cell, with the atoms held. Those are the states that were stable in r²SCAN or might become so, and the hybrid hasn't tested any other charge. The valence-band top is the perfect cell's highest level, moved by r²SCAN's step from its k-point to the true top, and the gap of 5.6 eV is HSE06's by our DFT code.", "As the Fermi level rises through the gap, the defect's charge goes from +1 to −1. (+1/−1) lies 2.10 eV above the valence-band top and 3.53 eV below the conduction-band bottom. It takes more than one electron at once, but there the charge 0 lies 0.06 eV higher, so near that a negative U isn't shown.", "Counting from the valence-band top, the study from r²SCAN's energies, in the same gap, has (+1/0) at 1.89 eV; (0/−1) at 2.12 eV.", "At a charge of −1, it has 2 H at 1.02 Å, where O had 2 H at 0.99 Å. At a charge of +1, it has 2 H at 1.03 Å, where O had 2 H at 0.99 Å, and lies 1.0 Å off the site, and 2 H atoms have moved 0.7 to 0.9 Å off their sites.", "HSE06 often makes so wide a gap too narrow, by a few tenths of an eV or, in the widest, by over 2 eV, so levels may lie further from one edge or both than is given, and one just inside the true gap may be missed."], "on_the_method": {"known_error": "Only two deep acceptors' levels were checked, which were 0.06 and 0.13 eV deeper than measured."}}, "run_times": {"this_property": ["Our DFT code, r²SCAN single point (36 atoms, 3×3×3 k-mesh): 8 s on 4 vCPUs (AMD EPYC).", "Our DFT code, HSE06 single point (36 atoms, 20 k-points): 95 s on 16 vCPUs (AMD EPYC).", "Our DFT code, r²SCAN single point with band energies (36 atoms, 48 k-points, bands at 4 k-points): 8 s on 16 vCPUs (AMD EPYC).", "Our DFT code, r²SCAN DFPT Γ-point phonons, permittivity and Born charges with their ground state (36 atoms, 3×3×3 k-mesh, further k-points of its own for the field's response): 82 s on 16 vCPUs (AMD EPYC).", "pydefect, finite-size charge corrections, 13 runs: 2 s each on 4 vCPUs, summing to 26 s.", "Its runs, timed or not, include those on the perfect crystal, and the semilocal search for the defect's structures."]}}